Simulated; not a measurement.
{"formula": "PdVTe4", "space_group": "Cm", "property": "altermagnetism and spin splitting", "method": {"name": "r²SCAN+rVV10", "program": "dft", "known_error": "Its classing of a given order agreed with a second analysis for all 137 antiferromagnets in our tests, so it is as sure as the calculated order and structure."}, "notes": ["The values leave out spin–orbit coupling.", "The remaining notes are on the crystal's structure and ground state.", "r²SCAN+rVV10 can give a metal moments that are too large, or that the real one lacks, and can choose the wrong order."], "values": {"is_altermagnet": false, "largest_spin_moment_within_a_sphere_μB": 1.45}, "structure": {"cell": {"a": 13.533, "b": 3.884, "c": 6.398, "beta": 113.75}, "sites": [["Pd", "2a", 0, 0, 0], ["V", "2a", 0.4866, 0, 0.5815], ["Te", "2a", 0.0982, 0, 0.4632], ["Te", "2a", 0.3899, 0, 0.1095], ["Te", "2a", 0.6423, 0, 0.98], ["Te", "2a", 0.8467, 0, 0.5663]], "relaxed_in": "r²SCAN+rVV10", "starting_structure": "a calculated one from the Alexandria database"}, "ground_state": {"method": "r²SCAN+rVV10", "program": "dft", "energy_above_hull_meV_per_atom": 93, "magnetic_order": "antiferromagnetic"}, "notes_on_the_results": {"notes": ["In the calculated order, spins are parallel out to 6.40 Å, and opposed in all of the V–V pairs at 7.04 Å and in all at 7.46 Å. The real crystal's pattern can be another.", "It isn't an altermagnet, since a translation takes one spin's atoms to the other's, which makes the two spins' bands the same at every k-point. None of the orders that were searched is one."]}}